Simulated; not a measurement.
{"formula": "K3PbMn2Cl9", "space_group": "P-3m1", "property": "electric field gradients and quadrupole couplings", "method": {"name": "r²SCAN+U+rVV10 (U = 1.7 eV on Mn)", "program": "dft", "known_error": "In our tests on 74 crystals, none a known magnet or with a U, 83 quadrupole couplings lay typically 10% from the measured ones, but small ones can be far off, and in four salts with nearly degenerate d orbitals Fe's Mössbauer splittings were mostly 1.6 to 3 times too large."}, "notes": ["The gradients are for atoms at rest. Vzz is the tensor's principal value of largest size. A coupling is the size of eQVzz/h, for the isotope's tabulated quadrupole moment Q (Stone, IAEA, INDC(NDS)-0833, 2021). A site's number counts its element's sites in the structure's order.", "Spin–orbit coupling is left out, which can move the gradients at and beside Pb. In our tests it moved some heavy elements' by next to nothing, and Bi's in Bi₂Se₃ by over half.", "We haven't compared a gradient at Pb with measurement, so the known error doesn't cover it.", "The gradients are those of the magnetic state, whose order, uneven filling of the orbitals or slight distortion can give a site a gradient or an asymmetry that the structure's symmetry forbids. Where it makes a site's atoms differ, the largest is given. An NQR line leaves out the hyperfine field of that order, which would split it.", "The remaining notes are on the crystal's structure and ground state.", "In our tests on five chlorides and bromides, the gap in r²SCAN with a U was up to 1.5 eV too narrow.", "With spin–orbit coupling a gap in r²SCAN+U+rVV10 is usually too narrow, so it needn't be nearer the real one than the gap without.", "r²SCAN+U+rVV10 can choose the wrong magnetic order, or give one to a crystal that really has none."], "values": {"sites": {"K1": {"Vzz_1e21_V_per_m2": -0.26, "asymmetry": 0.0, "isotope": "39K", "quadrupole_coupling_size_MHz": 0.386, "highest_NQR_line_MHz": 0.193}, "K2": {"Vzz_1e21_V_per_m2": 0.3, "asymmetry": 0.0, "isotope": "39K", "quadrupole_coupling_size_MHz": 0.436, "highest_NQR_line_MHz": 0.218}, "Pb": {"Vzz_1e21_V_per_m2": -8.34, "asymmetry": 0.0}, "Mn": {"Vzz_1e21_V_per_m2": 0.2, "asymmetry": 0.0, "isotope": "55Mn", "quadrupole_coupling_size_MHz": 1.62, "highest_NQR_line_MHz": 0.486}, "Cl1": {"Vzz_1e21_V_per_m2": 8.78, "asymmetry": 0.08, "Vzz_axis": "towards a neighbouring Mn", "isotope": "35Cl", "quadrupole_coupling_size_MHz": 17.3, "highest_NQR_line_MHz": 8.68}, "Cl2": {"Vzz_1e21_V_per_m2": 8.62, "asymmetry": 0.17, "Vzz_axis": "towards a neighbouring Mn", "isotope": "35Cl", "quadrupole_coupling_size_MHz": 17.0, "highest_NQR_line_MHz": 8.55}}}, "structure": {"cell": {"a": 7.199, "c": 9.434}, "sites": [["K", "1a", 0, 0, 0], ["K", "2d", "1/3", "2/3", 0.2731], ["Pb", "1b", 0, 0, 0.5], ["Mn", "2d", "1/3", "2/3", 0.8437], ["Cl", "3e", 0.5, 0, 0], ["Cl", "6i", 0.1698, 0.8302, 0.6962]], "relaxed_in": "r²SCAN+U+rVV10 (U = 1.7 eV on Mn)", "starting_structure": "a calculated one from the Alexandria database"}, "ground_state": {"method": "r²SCAN+U+rVV10", "program": "dft", "energy_above_hull_meV_per_atom": 69, "magnetic_order": "antiferromagnetic"}, "notes_on_the_results": {"notes": ["By Löwdin's projections, Cl1's p orbital along the axis of Vzz holds 1.82 electrons, and the two across it 1.95 each on average; Cl2's p orbital along the axis of Vzz holds 1.76 electrons, and the two across it 1.94 each on average. These counts move charge from anions to cations, so they compare only between sites with like neighbours, and to about 0.03 electron. In our tests an imbalance of under 0.2 electron followed the gradient poorly."]}, "run_times": {"this_property": ["r²SCAN+U+rVV10 single point with electric field gradients (15 atoms, 100 k-points, spin-polarised): 44 s on 16 vCPUs (Intel Xeon).", "r²SCAN+U+rVV10 single point (15 atoms, 100 k-points, spin-polarised): 64 s on 16 vCPUs (Intel Xeon).", "Together these used 29 vCPU-minutes."]}}